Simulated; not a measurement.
{"formula": "Rh3VS4", "space_group": "P-43m", "property": "Bader charges", "method": {"name": "r²SCAN, with Bader's analysis of the density", "program": "our DFT code", "known_error": "In our tests on over 100 crystals, our DFT code's and VASP's mean charges of an element differed by 0.01 e in the median, and by about 0.3 e at most, in perchlorates, where our DFT code's match a calculation with all the electrons."}, "notes": ["A Bader charge is not an oxidation state: in a salt it's usually smaller, and in an alloy it also counts how the atoms share the space.", "Our own script averages the atoms' charges, and gives any maximum of the density on a bond between two like atoms of a non-metal or metalloid to those atoms.", "Electrons between the atoms, as in an electride, count as an atom's unless the density has a maximum there."], "structure": {"cell": {"a": 5.461}, "sites": [["Rh", "3c", 0, 0.5, 0.5], ["V", "1b", 0.5, 0.5, 0.5], ["S", "4e", 0.2661, 0.2661, 0.2661]], "relaxed_in": "r²SCAN", "starting_structure": "a calculated one from the Alexandria database"}, "values": {"mean_charges_e": {"Rh": 0.27, "V": 1.36, "S": -0.54}, "mean_basin_volumes_Å3": {"Rh": 19.5, "V": 8.9, "S": 23.9}}, "ground_state": {"method": "r²SCAN", "program": "our DFT code", "energy_above_hull_meV_per_atom": 148, "magnetic_order": "none"}, "run_times": {"this_property": ["Our DFT code, r²SCAN single point with Bader charges (8 atoms, 9×9×9 k-mesh): 22 s on 4 vCPUs (AMD EPYC)."]}}